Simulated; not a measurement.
{"formula": "ZnMoTeO6", "space_group": "P2_12_12", "property": "point defect", "of": {"defect": "O vacancy", "site": ["O", "4c", 0.1523, 0.2845, 0.5721]}, "method": {"name": "r²SCAN+rVV10 supercell at one k-point, searched from several starting structures in PBEsol, corrected for its size, and set against HSE06's band edges", "program": "VASP 6.6.1, with our DFT code for the band edges and the permittivity, and pydefect 0.10.1 for the correction", "known_error": "Seven anion vacancies' levels were 0.6 eV from measured ones on average; formation energies were 0.5 eV off for Schottky and Frenkel pairs, nearly all in halides, and a like calculation of neutral oxygen vacancies was 0.8 eV off."}, "notes": ["Charges from +2 to −4 were calculated, in a supercell of 72 atoms whose images lie 10.3 Å apart. There, at one mean-value k-point, away from Γ, VASP relaxed 15 defect structures with PBEsol, and then, with r²SCAN+rVV10, the best at each charge that the defect held. A relaxation stops, often at its first step in the second functional, once it is predicted to gain under 4 meV more in the first or 8 meV in the second, and that gain is counted. One that runs out of steps may have up to 50 meV left. The size correction (after Kumagai and Oba) uses a static permittivity of 7 to 23 by axis. Of three sites it is on the one that is lowest at a charge of +2, by 0.04 and 0.49 eV in PBEsol. Its other charges were started only there, and on another site its levels may differ.", "The remaining notes are on the crystal's structure and ground state.", "In a wide-gap oxide of Ti, V, Nb, Ta, Mo or W, the gap in r²SCAN+rVV10 is typically 0 to 15% below the measured edge of absorption, by our tests."], "caution": "Some of these results are doubtful; see the notes after them.", "values": {"host_band_gap_eV": 4.13, "stable_charges": null, "transition_levels": [{"charges": "+2/+1", "above_valence_band_eV": 3.02, "below_conduction_band_eV": 1.11}, {"charges": "+1/0", "above_valence_band_eV": null, "below_conduction_band_eV": null}, {"charges": "0/-2", "above_valence_band_eV": null, "below_conduction_band_eV": null}], "formation_energy_with_fermi_level_at_valence_band_top_eV": {"+2": -3.14, "+1": -0.12, "0": null, "-1": 6.62, "-2": 9.58}, "formation_energy_with_fermi_level_in_mid_gap_eV": 0.99, "growth_for_these_energies": {"favours_the_defect": "most", "chemical_potentials_from_elements_at_0_K_eV": {"O": -1.68}, "in_equilibrium_with": ["the phases into which the crystal would decompose, in its place", "elemental Te", "solid TeO₂ from the Materials Project"]}, "opposite_growth": {"chemical_potentials_from_elements_at_0_K_eV": {"O": -1.1}, "in_equilibrium_with": ["the phases into which the crystal would decompose, in its place", "O₂ gas at 1000 K and 1 bar"], "adds_to_formation_energy_eV": 0.58}, "unpaired_electrons": {"+2": 0, "+1": 1, "0": 0, "-2": 0}, "capture_of_a_carrier": {"charge_before": -2, "captures": "hole", "zero_phonon_line_eV": 2.96, "relaxation_energy_eV": 1.17, "mean_phonon_energy_meV": null, "huang_rhys_factor": null, "classical_barrier_to_nonradiative_capture_eV": null, "emission_peak_if_radiative_eV": 1.8, "emission_width_at_300_K_eV": 0.64}}, "structure": {"cell": {"a": 5.019, "b": 5.241, "c": 8.812}, "sites": [["Zn", "2a", 0, 0, 0.0237], ["Mo", "2b", 0, 0.5, 0.6892], ["Te", "2b", 0, 0.5, 0.2478], ["O", "4c", 0.1523, 0.2845, 0.5721], ["O", "4c", 0.2238, 0.6745, 0.1072], ["O", "4c", 0.2367, 0.1772, 0.2068]], "relaxed_in": "r²SCAN+rVV10", "starting_structure": "a measured one from the Crystallography Open Database"}, "ground_state": {"method": "r²SCAN+rVV10", "program": "our DFT code", "energy_above_hull_meV_per_atom": 13, "magnetic_order": "none"}, "notes_on_the_results": {"notes": ["Aligned by the mean electrostatic potential, HSE06's valence-band top lies 0.55 eV below r²SCAN+rVV10's, and its conduction-band bottom 0.33 eV above r²SCAN+rVV10's, whose gap is 3.25 eV with the supercell's settings. These values leave out spin–orbit coupling, which narrows the ground state's gap by 0.03 eV. Unless it is said below, a deep level stays put while those edges move, so its depth changes by that edge's shift.", "At a charge of +2, its nearest Mo (at first 1.71 Å away) moves about 0.8 Å outwards. At a charge of +1, with one unpaired electron and 83% of the atoms' spin on one Mo, one O atom nearby moves 2.6 Å, into the empty site (so that the vacancy is then on that atom's site), and then has 1 Mo at 1.69 Å. At a charge of −2, one Te atom nearby moves 1.3 Å towards the site, and then has 1 O at 2.00 Å. At a charge of −3, with one unpaired electron and 70% of the atoms' spin on one Mo, one Te atom nearby moves 1.4 Å towards the site, and then has 1 O at 2.02 Å.", "At a charge of 0 it or the atoms near it can rearrange, but the best such structure that was found misses being stable by 0.13 eV where it comes nearest: its nearest Mo (at first 1.71 Å away) moves about 0.05 Å inwards.", "These energies put the crystal 13 meV per atom above its competing phases of other formulas, which is within the functional's error, so it is taken as level with them, which narrows the chemical potentials' range or fixes them.", "At a charge of −2 the defect can capture a hole from the valence-band top, which frees 2.96 eV. The atoms then rearrange, by 15.4 amu^½ Å in mass-weighted distance, and give 1.17 eV to phonons, so the emission peaks at 1.80 eV. Of that relaxation, 0.22 eV is the correction for the cell's size, mostly for the ions' polarisation beyond it. The motion and its forces are only those within the cell. An atom moves by 1.5 Å or more, so that distance is too long if a like site lies nearer. By the forces that set off that motion, the phonons' mean energy is 42 meV, and so the Huang–Rhys factor is 28. That makes the band 0.52 eV wide at half its height in the cold, and 0.64 eV at 300 K. The two states' parabolas cross 0.69 eV up, which is the classical barrier to capture without light. Any error in HSE06's gap passes into these energies. This capture is at the level (−1/−2), 2.96 eV above the valence-band top and 1.17 eV below the conduction-band bottom. That isn't among the levels above, since the state at a charge of −1 misses being stable by 0.27 eV where it comes nearest. In that state, with one unpaired electron and 76% of the atoms' spin on one Mo, one O atom nearby moves 2.3 Å, into the empty site (so that the vacancy is then on that atom's site), and then has 1 Mo at 1.69 Å. One pair of parabolas doesn't describe so long a move, so the phonons' energy, the Huang–Rhys factor and the barrier can't be trusted. The hole is taken from its band's edge, though by this method it first traps itself in this crystal, by 0.52 eV, which would lower the zero-phonon line by as much. In our tests in GaN, this method's emission peaks were 0.15 to 0.9 eV too low.", "At a charge of −3 the defect has more electrons than its kind usually holds. The extra electrons may be trapped on the host's atoms beside it, and no run shows whether they would be lower if trapped far away.", "The closed shell at a charge of 0 came out unstable beside a stable open one, from whose structure it wasn't started. So a lower form or spin of it may have been missed, and its energy and levels aren't settled. A charge more negative than −2 would be unusual for this defect, and isn't counted. A separate search, for the crystal's neutral vacancies, which our DFT code relaxed from a learned potential's guesses, found this defect lower, with a formation energy at the valence-band top of 1.96 eV at a charge of 0, though perhaps on another site. So a stable charge or a level may be missing or wrong here. Whether a charge more negative than −2 is stable isn't known, since that turns on an energy that this method can't give.", "These numbers aren't settled, and are only for information. The charges that came out stable are +2, +1, −2 and −3. With the Fermi level at the valence-band top, the formation energy came out at 3.24 eV at a charge of 0, 13.40 eV at −3 and 17.78 eV at −4. Counted from the valence-band top, the runs put the level (+1/−2) at 3.23 eV and the level (−2/−3) at 3.82 eV.", "O₂ is taken as no richer than at 1000 K and 1 bar, and all else is at 0 K. With the Fermi level less than 1.57 eV above the valence-band top its energy is below zero, so it would form until it had pushed the Fermi level back.", "At a charge of +1 the vacancy has moved from the site that is named to a neighbouring one, which may be of another kind. Only the nearest neighbours are listed, so longer bonds may be left out. In such a compound of Mo, HSE06's gap may be too wide as well as too narrow, and the levels' depths err with it. The edges' error also passes into the formation energies of charged states, and of those with a shallow or localised carrier."]}, "run_times": {"this_property": ["Our DFT code, r²SCAN single point, 2 runs (18 atoms): 11 s (48 k-points) and 30 s (150 k-points) on 4 vCPUs (Intel Xeon 6975P-C).", "Our DFT code, r²SCAN single point with band energies (18 atoms, 48 k-points, bands at 71 k-points): 10 s on 16 vCPUs (AMD EPYC).", "Our DFT code, r²SCAN single point with band energies, 3 runs (18 atoms): from 12 s (48 k-points, bands at 17 k-points) to 40 s (48 k-points, bands at 46 k-points) on 4 vCPUs (Intel Xeon), summing to 71 s.", "Our DFT code, HSE06 single point with band energies (18 atoms, 24 k-points, bands at 7 k-points): 1.7 min on 16 vCPUs (AMD EPYC).", "Our DFT code, r²SCAN DFPT Γ-point phonons, permittivity and Born charges with their ground state (18 atoms, 48 k-points, further k-points of its own for the field's response): 4.5 min on 4 vCPUs (Intel Xeon Platinum 8488C).", "pydefect, finite-size charge corrections, 22 runs: 2 to 3 s each on 4 vCPUs (AMD EPYC), summing to 53 s.", "Its runs, timed or not, include those on the perfect crystal, and any on an element, but not those behind its hull of competing phases."]}}